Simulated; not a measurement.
{"material": "amorphous SiO₂/largely crystalline HfO₂ with an oxide layer of 75% Nb and 25% Sc", "family": "dipole layers between amorphous silica and largely crystalline hafnia", "design": {"dopant": "Sc", "codopant": "Nb", "share": 75}, "added_cations_1e14_per_cm2": {"Nb": 5.44, "Sc": 1.81}, "method": "Learned potentials made this structure. NEP89 quenched the two films, and PET-MAD relaxed them, and then, with every mass set to 25 u, melted the middle of the stack at 5000 K, held it at 3200 K for 4.5 ps, cooled it to 1400 K in 9 ps and then to 100 K, and relaxed it. r²SCAN at 500 eV (PAW, Γ point, dipole correction) then relaxed it for up to 12 steps, towards 0.12 eV/Å. Atoms tagged 0 stayed where the potentials put them, and those tagged 2 moved as one body. The undoped stacks' and crystalline oxides' values were calculated beforehand in the DFT code, with the same PAW files. A threshold shift is the vacuum step of a blank, which is the same stack with a layer of HfO₂, less this stack's.", "check_against_measurements": "This method missed its check: for six elements, differences between mean shifts were 0.32 V off, where 0.25 was allowed and predicting no change gives 0.44. That supports a large change's direction, and not its size. The other quantities are unchecked. No measured shift was compared for Nb. Measured with Sc alone, in other stacks: −0.05 V for a whole film of its oxide, with fixed charge taken out (Adachi et al., ECS Transactions 11(4), 157, 2007).", "limits": "There is no silicon channel, gate metal or fixed charge, and the layer was put at the interface by hand. The potentials have no explicit long-range electrostatics. PET-MAD's energies favour large dipoles more than r²SCAN's do, so it probably exaggerates differences between layers. The slab's free faces can set its gap. The melt's height is fixed by an assumed volume for each oxide, which the added thickness mostly repeats.", "note": "This is one small glass. Its step scatters from glass to glass by 0.6 to 1.2 V, depending on the layer, so only the mean of many is a prediction. A state's shares are as the DFT code divides it among the atoms, and another division would give other shares.", "zero_of_the_shifts": "The blank only adds HfO₂ to HfO₂, which should shift nothing, yet its vacuum step lies 0.26 ± 0.05 V from that of the stack with no layer, for an unknown cause. So the zero of these shifts is unsure by about that much, and those from the blank were mostly more negative than the measured ones. This layer's mean shift is negative from the blank and positive from the stack with no layer, so the calculation doesn't show which way it moves a threshold.", "threshold_shift_of_all_cells_V": {"mean": -0.205, "standard_error": 0.066, "cells": 126, "mean_from_the_stack_with_no_layer": 0.056}, "r2SCAN": {"vacuum_step_hafnia_less_silica_eV": -1.021, "slab_gap_eV": 3.751, "highest_filled_state_shares": {"O": 0.95, "Si": 0.0, "Hf": 0.05, "Nb": 0.0, "Sc": 0.0}, "lowest_empty_state_shares": {"O": 0.32, "Si": 0.0, "Hf": 0.09, "Nb": 0.57, "Sc": 0.02}, "threshold_shift_V": 0.225, "largest_force_left_eV_per_angstrom": 0.766, "dopants": {"Nb": {"effective_coordination_number": 4.75, "oxygen_bond_angstrom": 1.925, "share_of_its_oxygens_on_Si": 0.33, "share_of_its_oxygens_on_Hf": 0.52}, "Sc": {"effective_coordination_number": 4.69, "oxygen_bond_angstrom": 2.062, "share_of_its_oxygens_on_Si": 0.2, "share_of_its_oxygens_on_Hf": 0.7}}, "Si_O_Si_bridges": 41, "oxygens_on_one_Si": 14, "O_O_bonds": 0}, "structure_from_the_learned_potentials": {"cell_angstrom": [10.5, 10.5, 29.0], "elements": "O Si O O Si O O O Si O O O Si Si O O Si O O Si Si Si O O O O O O O Si Si O O Si O Si Si O Si O O O O O O O Si O O Si O Si O Si O Si O O O Si O O O Si O O Si Si O O O O O O Hf O O Hf O Hf O Hf O O Hf O O O O O O Hf O O Hf Hf O O Hf O Hf O O O O O O Hf Hf Hf O Hf O Hf Hf O Hf O O O O Hf O O O Hf Hf O O Hf O O O Hf O O Hf O O O Hf O O O O Nb Sc O O Nb Nb O Sc O O O O O O O Nb O O Nb O O Nb O O O", "tags": "11101001111001111000000001101101110011010000100011111010011010010000101122212222121121212211212111112211211111222112112211221221122212111222122111111111111111111111111111", "positions_angstrom": [[1.378, 6.728, 16.452], [9.61, 9.542, 11.791], [5.973, 6.158, 8.996], [5.727, 4.44, 7.154], [4.455, 8.8, 11.229], [9.86, 3.636, 5.755], [4.069, 10.345, 7.493], [7.75, 7.723, 10.267], [1.95, 2.722, 10.137], [6.846, 3.721, 9.427], [5.772, 8.223, 11.925], [3.89, 1.062, 5.151], [5.192, 7.603, 5.939], [6.748, 1.808, 12.411], [1.152, 6.578, 10.301], [3.282, 5.729, 8.904], [1.673, 5.715, 9.031], [2.062, 2.992, 5.503], [9.553, 6.292, 5.913], [6.739, 4.906, 8.312], [4.602, 10.347, 5.948], [10.162, 10.208, 6.381], [0.714, 2.523, 7.691], [4.682, 3.587, 5.067], [3.867, 2.398, 7.409], [8.176, 9.11, 12.404], [1.899, 9.055, 14.547], [0.279, 1.008, 5.583], [8.725, 2.022, 8.827], [8.538, 8.682, 9.217], [3.622, 2.554, 5.79], [1.83, 6.763, 13.0], [5.418, 2.732, 11.999], [7.321, 7.858, 11.835], [6.201, 0.14, 6.116], [4.479, 6.776, 8.782], [2.709, 7.991, 13.666], [0.647, 1.74, 10.083], [4.22, 1.172, 8.435], [3.182, 1.648, 9.625], [7.399, 4.626, 5.179], [4.439, 8.884, 5.241], [8.222, 4.952, 7.626], [5.248, 6.187, 5.144], [5.813, 1.394, 8.872], [1.017, 6.368, 7.62], [5.783, 4.693, 5.562], [9.318, 7.638, 8.248], [10.128, 0.36, 12.563], [0.687, 6.784, 11.849], [4.459, 10.394, 10.884], [2.566, 3.704, 17.986], [0.074, 8.261, 11.967], [8.778, 4.847, 6.079], [5.896, 0.608, 13.133], [7.301, 9.563, 6.618], [8.658, 9.953, 5.84], [1.514, 4.134, 9.47], [3.307, 8.693, 12.343], [10.303, 7.266, 7.004], [7.399, 1.506, 10.955], [10.142, 0.188, 7.935], [4.367, 7.405, 7.309], [7.2, 2.127, 9.46], [7.586, 9.566, 8.221], [0.325, 8.695, 6.35], [10.347, 1.604, 8.702], [0.586, 2.57, 6.075], [7.913, 2.344, 13.378], [6.732, 8.081, 6.216], [9.409, 9.69, 10.17], [4.212, 7.956, 9.868], [8.738, 9.296, 21.919], [5.239, 6.573, 22.118], [1.74, 8.047, 23.504], [7.044, 5.364, 20.203], [3.481, 1.652, 23.928], [10.486, 0.211, 22.398], [5.232, 4.044, 21.922], [10.486, 5.46, 22.405], [9.955, 8.748, 16.456], [5.241, 8.046, 23.508], [3.694, 5.306, 20.262], [7.051, 2.84, 19.822], [6.987, 0.209, 22.405], [3.159, 7.891, 19.956], [6.985, 1.649, 23.933], [5.328, 2.595, 15.122], [10.489, 9.342, 23.871], [1.737, 6.573, 22.116], [5.333, 7.564, 18.206], [8.88, 4.106, 19.786], [1.735, 1.323, 22.112], [9.385, 4.767, 17.8], [8.733, 2.796, 23.509], [1.653, 9.319, 19.728], [3.374, 0.017, 20.17], [3.408, 0.985, 13.516], [3.579, 1.003, 18.219], [8.83, 7.336, 18.963], [1.733, 2.795, 23.505], [6.992, 9.343, 23.881], [0.828, 7.627, 18.917], [6.103, 4.947, 18.024], [3.488, 6.903, 23.928], [0.179, 2.885, 13.028], [8.588, 0.047, 14.687], [5.319, 3.944, 19.648], [8.58, 9.169, 19.836], [10.013, 6.83, 17.241], [10.485, 1.648, 23.929], [3.487, 5.46, 22.403], [8.738, 6.573, 22.117], [6.948, 1.186, 18.554], [10.006, 2.804, 17.156], [8.736, 1.326, 22.116], [7.946, 9.332, 16.075], [5.366, 2.355, 17.949], [3.491, 9.345, 23.879], [10.49, 6.9, 23.932], [10.376, 10.126, 20.225], [1.849, 6.14, 19.872], [5.244, 9.294, 21.923], [5.237, 1.322, 22.119], [6.6, 5.072, 15.184], [8.74, 8.047, 23.506], [6.986, 5.458, 22.406], [10.457, 5.348, 20.365], [1.95, 10.198, 17.966], [3.486, 0.209, 22.402], [6.976, 4.091, 23.882], [1.743, 9.294, 21.918], [3.545, 0.625, 16.21], [5.233, 2.797, 23.507], [9.704, 2.481, 19.106], [7.947, 2.306, 17.084], [4.95, 8.863, 19.815], [8.727, 4.046, 21.924], [6.99, 6.899, 23.933], [1.733, 4.044, 21.922], [2.837, 5.782, 15.714], [10.478, 4.091, 23.879], [3.482, 4.094, 23.88], [3.396, 2.914, 19.178], [1.752, 4.521, 14.664], [3.981, 1.489, 11.899], [1.135, 9.949, 16.072], [1.626, 2.536, 17.4], [0.104, 1.194, 15.711], [9.555, 1.498, 14.046], [6.91, 6.693, 18.572], [6.99, 8.149, 14.765], [6.4, 3.558, 16.513], [9.515, 6.058, 15.043], [5.231, 10.374, 18.498], [2.592, 2.832, 11.612], [7.597, 6.516, 12.716], [10.255, 5.539, 12.318], [3.741, 7.146, 14.611], [3.628, 4.403, 16.946], [7.663, 6.429, 14.65], [9.539, 3.423, 15.176], [7.834, 7.067, 16.819], [4.969, 0.859, 14.976], [1.61, 4.911, 18.395], [7.146, 0.104, 20.313], [0.076, 4.473, 13.912], [8.114, 10.023, 18.028], [6.278, 0.065, 16.029], [6.795, 8.021, 20.098]]}, "structure_after_r2SCAN": {"cell_angstrom": [10.5, 10.5, 29.0], "elements": "O Si O O Si O O O Si O O O Si Si O O Si O O Si Si Si O O O O O O O Si Si O O Si O Si Si O Si O O O O O O O Si O O Si O Si O Si O Si O O O Si O O O Si O O Si Si O O O O O O Hf O O Hf O Hf O Hf O O Hf O O O O O O Hf O O Hf Hf O O Hf O Hf O O O O O O Hf Hf Hf O Hf O Hf Hf O Hf O O O O Hf O O O Hf Hf O O Hf O O O Hf O O Hf O O O Hf O O O O Nb Sc O O Nb Nb O Sc O O O O O O O Nb O O Nb O O Nb O O O", "tags": "11101001111001111000000001101101110011010000100011111010011010010000101122212222121121212211212111112211211111222112112211221221122212111222122111111111111111111111111111", "positions_angstrom": [[0.936, 6.585, 16.073], [9.705, 9.512, 11.77], [5.984, 6.175, 8.969], [5.727, 4.44, 7.154], [4.532, 8.809, 11.247], [9.86, 3.636, 5.755], [4.069, 10.345, 7.493], [7.869, 7.572, 10.221], [1.908, 2.771, 10.123], [6.84, 3.718, 9.414], [6.066, 8.625, 11.655], [3.89, 1.062, 5.151], [5.192, 7.603, 5.939], [6.541, 1.852, 12.309], [1.264, 6.641, 10.232], [3.312, 5.677, 8.816], [1.709, 5.725, 8.99], [2.062, 2.992, 5.503], [9.553, 6.292, 5.913], [6.739, 4.906, 8.312], [4.602, 10.347, 5.948], [10.162, 10.208, 6.381], [0.714, 2.523, 7.691], [4.682, 3.587, 5.067], [3.867, 2.398, 7.409], [8.537, 8.653, 12.514], [1.954, 9.021, 14.584], [0.279, 1.008, 5.583], [8.723, 2.021, 8.817], [8.522, 8.658, 9.212], [3.622, 2.554, 5.79], [1.976, 6.827, 12.868], [5.253, 2.765, 11.82], [7.405, 7.749, 11.763], [6.201, 0.14, 6.116], [4.479, 6.776, 8.782], [2.797, 7.914, 13.775], [0.646, 1.736, 10.075], [4.22, 1.172, 8.435], [3.176, 1.732, 9.612], [7.399, 4.626, 5.179], [4.439, 8.884, 5.241], [8.222, 4.952, 7.626], [5.248, 6.187, 5.144], [5.809, 1.386, 8.852], [1.017, 6.368, 7.62], [5.783, 4.693, 5.562], [9.318, 7.638, 8.248], [10.0, 0.403, 12.532], [0.827, 6.968, 11.754], [4.178, 10.323, 10.745], [2.415, 3.569, 17.697], [0.502, 8.551, 11.761], [8.778, 4.847, 6.079], [5.621, 0.625, 12.898], [7.301, 9.563, 6.618], [8.658, 9.953, 5.84], [1.465, 4.169, 9.45], [3.754, 8.612, 12.659], [10.303, 7.266, 7.004], [7.34, 1.511, 10.937], [10.142, 0.188, 7.935], [4.367, 7.405, 7.309], [7.195, 2.128, 9.443], [7.586, 9.566, 8.221], [0.325, 8.695, 6.35], [10.347, 1.604, 8.702], [0.586, 2.57, 6.075], [7.622, 2.409, 13.349], [6.732, 8.081, 6.216], [9.282, 9.713, 10.201], [4.184, 7.821, 9.996], [8.622, 9.167, 21.786], [5.122, 6.444, 21.985], [1.623, 7.918, 23.371], [6.978, 5.312, 20.06], [3.364, 1.522, 23.795], [10.369, 0.082, 22.265], [5.115, 3.915, 21.788], [10.369, 5.331, 22.272], [9.722, 8.744, 16.247], [5.124, 7.918, 23.375], [3.547, 5.162, 20.159], [6.852, 2.83, 19.867], [6.87, 0.08, 22.272], [2.999, 7.767, 19.836], [6.868, 1.52, 23.8], [5.144, 2.405, 14.871], [10.372, 9.213, 23.738], [1.62, 6.444, 21.983], [5.124, 7.463, 18.096], [8.663, 4.026, 19.679], [1.619, 1.194, 21.979], [9.18, 4.711, 17.719], [8.616, 2.667, 23.376], [1.5, 9.203, 19.57], [3.249, -0.124, 20.051], [3.133, 0.864, 13.339], [3.539, 0.861, 18.157], [8.66, 7.302, 18.801], [1.617, 2.666, 23.372], [6.875, 9.214, 23.748], [0.696, 7.522, 18.701], [5.82, 4.874, 17.976], [3.372, 6.774, 23.795], [-0.298, 3.076, 12.714], [8.248, 0.145, 14.5], [5.1, 3.837, 19.57], [8.424, 9.136, 19.661], [9.72, 6.851, 17.033], [10.369, 1.519, 23.796], [3.37, 5.331, 22.27], [8.621, 6.444, 21.984], [6.967, 1.282, 18.504], [9.587, 2.815, 16.925], [8.619, 1.197, 21.983], [7.683, 9.364, 15.854], [5.213, 2.268, 18.044], [3.374, 9.216, 23.746], [10.373, 6.772, 23.799], [10.244, 10.016, 20.08], [1.747, 6.044, 19.652], [5.127, 9.165, 21.79], [5.12, 1.193, 21.986], [6.146, 5.053, 15.133], [8.623, 7.918, 23.373], [6.869, 5.329, 22.273], [10.424, 5.141, 20.158], [1.783, 10.162, 17.854], [3.369, 0.08, 22.269], [6.86, 3.962, 23.749], [1.626, 9.165, 21.785], [3.298, 0.76, 16.16], [5.116, 2.668, 23.374], [9.089, 2.262, 18.841], [7.527, 2.347, 16.797], [4.807, 8.768, 19.682], [8.611, 3.917, 21.791], [6.874, 6.77, 23.8], [1.617, 3.915, 21.789], [2.535, 5.58, 15.744], [10.362, 3.962, 23.746], [3.365, 3.965, 23.746], [3.075, 2.787, 18.964], [1.538, 4.522, 14.373], [3.847, 1.456, 11.785], [0.932, 9.947, 15.969], [1.09, 2.802, 17.269], [-0.165, 1.151, 15.557], [9.303, 1.574, 13.91], [6.72, 6.618, 18.432], [6.777, 8.086, 14.6], [5.83, 3.503, 16.373], [9.114, 5.95, 14.825], [5.155, 10.261, 18.38], [2.496, 2.87, 11.611], [7.204, 6.344, 12.568], [10.204, 5.908, 12.251], [3.581, 6.948, 14.843], [3.529, 3.865, 16.52], [7.276, 6.319, 14.506], [9.381, 3.419, 14.989], [7.574, 6.981, 16.672], [4.607, 0.723, 14.78], [2.039, 5.171, 17.873], [7.049, 0.047, 20.197], [-0.164, 4.596, 13.694], [7.946, 10.026, 17.841], [5.871, -0.192, 15.769], [6.655, 7.951, 19.942]]}, "run_times": ["melt and quench of 2 cells with the learned potential PET-MAD, 64 runs (170 atoms): 2,147 to 6,907 s each on 4 vCPUs (AMD EPYC, Intel Xeon).", "r²SCAN relaxation, 126 runs (170 atoms): 148 to 974 s each on 16 vCPUs (AMD EPYC, Intel Xeon).", "HSE06 single point, 4 runs (170 atoms): 543 to 800 s each on 16 vCPUs (AMD EPYC, Intel Xeon)."]}